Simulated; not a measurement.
{"formula": "IrBrCl3", "space_group": "Cc", "property": "electric field gradients and quadrupole couplings", "method": {"name": "r²SCAN+rVV10", "program": "dft", "known_error": "These runs use the DFT code's usual PAW data, as the ground state did."}, "notes": ["The gradients are for atoms at rest. Vzz is the tensor's principal value of largest size. A coupling is the size of eQVzz/h, for the isotope's tabulated quadrupole moment Q (Stone, IAEA, INDC(NDS)-0833, 2021). A site's number counts its element's sites in the structure's order.", "Spin–orbit coupling is left out, which can move the gradients at and beside Ir. In our tests it moved some heavy elements' by next to nothing, and Bi's in Bi₂Se₃ by over half.", "The gradients are those of the magnetic state, whose order, uneven filling of the orbitals or slight distortion can give a site a gradient or an asymmetry that the structure's symmetry forbids. Where it makes a site's atoms differ, the largest is given. An NQR line leaves out the hyperfine field of that order, which would split it.", "The gradient at Ir depends on how its open d shell is filled, which spin–orbit coupling, left out here, can change. In our tests on four salts of Fe with nearly degenerate d orbitals, the splittings were mostly 1.6 to 3 times too large.", "The remaining notes are on the crystal's structure and ground state.", "Without a U, r²SCAN+rVV10 can turn an insulating oxide or halide with moments into a metal.", "The magnetic orders were compared without spin–orbit coupling, which is strong on Ir, and can change which is lowest.", "r²SCAN+rVV10 can give a metal moments that are too large, or that the real one lacks, and can choose the wrong order."], "caution": "Some of these results are doubtful; see the notes after them.", "values": {"sites": {"Ir": {"Vzz_1e21_V_per_m2": -13.5, "asymmetry": 0.31, "isotope": "191Ir", "quadrupole_coupling_size_MHz": 266, "highest_NQR_line_MHz": 135}, "Br": {"Vzz_1e21_V_per_m2": 43.0, "asymmetry": 0.39, "isotope": "79Br", "quadrupole_coupling_size_MHz": 321, "highest_NQR_line_MHz": 164}, "Cl1": {"Vzz_1e21_V_per_m2": -21.1, "asymmetry": 0.49, "isotope": "35Cl", "quadrupole_coupling_size_MHz": 41.7, "highest_NQR_line_MHz": 21.7}, "Cl2": {"Vzz_1e21_V_per_m2": 23.2, "asymmetry": 0.5, "isotope": "35Cl", "quadrupole_coupling_size_MHz": 45.9, "highest_NQR_line_MHz": 23.9}, "Cl3": {"Vzz_1e21_V_per_m2": -21.1, "asymmetry": 0.46, "isotope": "35Cl", "quadrupole_coupling_size_MHz": 41.6, "highest_NQR_line_MHz": 21.5}}}, "structure": {"cell": {"a": 6.915, "b": 13.905, "c": 6.028, "beta": 124.92}, "sites": [["Ir", "4a", 0, 0.0655, 0], ["Br", "4a", 0.2545, 0.1839, 0.0082], ["Cl", "4a", 0.2228, 0.06, 0.475], ["Cl", "4a", 0.2559, 0.3227, 0.4877], ["Cl", "4a", 0.2733, 0.4411, 0.0242]], "relaxed_in": "r²SCAN+rVV10", "starting_structure": "a calculated one from the Alexandria database"}, "ground_state": {"method": "r²SCAN+rVV10", "program": "dft", "energy_above_hull_meV_per_atom": 57, "magnetic_order": "antiferromagnetic", "kind_of_order_is_decided_in_this_method": false}, "notes_on_the_results": {"notes": ["By Löwdin's projections in the DFT code, Ir's d orbitals hold 7.52 electrons, and dxy + dx²−y² − (dxz + dyz)/2 − dz² is −0.21, with z along the axis of Vzz. These counts move charge from anions to cations, so they compare only between sites with like neighbours, and to about 0.03 electron. A positive imbalance makes Vzz more positive, but uneven p orbitals, which aren't counted, often outweigh it.", "The gradient at Ir is less sure than the known error says.", "At Br, Cl1, Cl2 and Cl3, a coarser mesh of k-points may change the gradient by up to a quarter, or by 0.04 × 10²¹ V/m² where it is small."]}, "run_times": {"this_property": ["r²SCAN+rVV10 single point with electric field gradients (20 atoms, 432 k-points, spin-polarised): 5.2 min on 16 vCPUs (Intel Xeon).", "r²SCAN+rVV10 single point with electric field gradients on a coarser k-mesh as a check (20 atoms, 192 k-points, spin-polarised): 2.5 min on 16 vCPUs (Intel Xeon).", "r²SCAN+rVV10 single point (20 atoms, 192 k-points, spin-polarised): 5.6 min on 16 vCPUs (Intel Xeon).", "Together these used 3.5 vCPU-hours."]}}